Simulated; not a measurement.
{"formula": "YCuAl11", "space_group": "C2/m", "property": "electric field gradients and quadrupole couplings", "method": {"name": "r²SCAN", "program": "dft", "known_error": "In our tests on 74 crystals, 83 quadrupole couplings of various elements lay typically 10% from the measured ones, and within 25% four times in five, though small ones can be far off."}, "notes": ["The gradients are for atoms at rest. Vzz is the tensor's principal value of largest size. A coupling is the size of eQVzz/h, for the isotope's tabulated quadrupole moment Q (Stone, IAEA, INDC(NDS)-0833, 2021). A site's number counts its element's sites in the structure's order."], "caution": "Some of these results are doubtful; see the notes after them.", "values": {"sites": {"Y": {"Vzz_1e21_V_per_m2": 1.47, "asymmetry": 0.74}, "Cu": {"Vzz_1e21_V_per_m2": -0.47, "asymmetry": 0.11, "Vzz_axis": "at 44° to its shortest bond (to Al)", "isotope": "63Cu", "quadrupole_coupling_size_MHz": 2.51, "highest_NQR_line_MHz": 1.26}, "Al1": {"Vzz_1e21_V_per_m2": 0.76, "asymmetry": 0.13, "isotope": "27Al", "quadrupole_coupling_size_MHz": 2.7, "highest_NQR_line_MHz": 0.808}, "Al2": {"Vzz_1e21_V_per_m2": -1.02, "asymmetry": 0.39, "isotope": "27Al", "quadrupole_coupling_size_MHz": 3.6, "highest_NQR_line_MHz": 1.05}, "Al3": {"Vzz_1e21_V_per_m2": 1.26, "asymmetry": 0.34, "isotope": "27Al", "quadrupole_coupling_size_MHz": 4.48, "highest_NQR_line_MHz": 1.32}, "Al4": {"Vzz_1e21_V_per_m2": 1.33, "asymmetry": 0.54, "isotope": "27Al", "quadrupole_coupling_size_MHz": 4.7, "highest_NQR_line_MHz": 1.34}}}, "structure": {"cell": {"a": 5.195, "b": 12.693, "c": 7.014, "beta": 109.56}, "sites": [["Y", "2a", 0, 0, 0], ["Cu", "2d", 0, 0.5, 0.5], ["Al", "2c", 0, 0, 0.5], ["Al", "4e", 0.25, 0.25, 0], ["Al", "8j", 0.1046, 0.3922, 0.2256], ["Al", "8j", 0.1717, 0.1762, 0.355]], "relaxed_in": "r²SCAN", "starting_structure": "a calculated one from the Alexandria database"}, "ground_state": {"method": "r²SCAN", "program": "dft", "energy_above_hull_meV_per_atom": 73, "magnetic_order": "none"}, "notes_on_the_results": {"notes": ["At Cu, a coarser mesh of k-points changes the gradient by 15%.", "By Löwdin's projections, Cu's d orbitals hold 9.68 electrons, and dxy + dx²−y² − (dxz + dyz)/2 − dz² is +0.03, with z along the axis of Vzz. These counts move charge from anions to cations, so they compare only between sites with like neighbours, and to about 0.03 electron. A positive imbalance makes Vzz more positive, but uneven p orbitals, which aren't counted, often outweigh it.", "At Y, Al1, Al2, Al3 and Al4, a coarser mesh of k-points may change the gradient by up to a quarter, or by 0.04 × 10²¹ V/m² where it is small."]}, "run_times": {"this_property": ["r²SCAN single point with electric field gradients, 2 runs (13 atoms): 10 s (450 k-points) and 12 s (900 k-points) on 16 vCPUs (AMD EPYC).", "r²SCAN single point (13 atoms, 450 k-points): 10 s on 16 vCPUs (AMD EPYC).", "Together these used 8.5 vCPU-minutes."]}}